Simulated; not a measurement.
{"formula": "PbGaBrCl2", "space_group": "P2_1/m", "property": "electric field gradients and quadrupole couplings", "method": {"name": "r²SCAN+rVV10", "program": "dft", "known_error": "In our tests on 74 crystals, 83 quadrupole couplings of various elements lay typically 10% from the measured ones, and within 25% four times in five, though small ones can be far off."}, "notes": ["The gradients are for atoms at rest. Vzz is the tensor's principal value of largest size. A coupling is the size of eQVzz/h, for the isotope's tabulated quadrupole moment Q (Stone, IAEA, INDC(NDS)-0833, 2021). A site's number counts its element's sites in the structure's order.", "Spin–orbit coupling is left out, which can move the gradients at and beside Pb. In our tests it moved some heavy elements' by next to nothing, and Bi's in Bi₂Se₃ by over half.", "We haven't compared a gradient at Pb with measurement, so the known error doesn't cover it.", "The remaining notes are on the crystal's structure and ground state.", "Without spin–orbit coupling, the gap in r²SCAN+rVV10 of a halide of Tl or Pb is typically about 10% too narrow.", "With spin–orbit coupling a gap in r²SCAN+rVV10 is usually too narrow, so it needn't be nearer the real one than the gap without."], "structure": {"cell": {"a": 7.829, "b": 4.385, "c": 9.743, "beta": 104}, "sites": [["Pb", "2e", 0.2556, 0.25, 0.0553], ["Ga", "2e", 0.7359, 0.25, 0.497], ["Br", "2e", 0.6724, 0.25, 0.1394], ["Cl", "2e", 0.3851, 0.25, 0.3787], ["Cl", "2e", 0.9292, 0.25, 0.8414]], "relaxed_in": "r²SCAN+rVV10", "starting_structure": "a calculated one from the Alexandria database"}, "values": {"sites": {"Pb": {"Vzz_1e21_V_per_m2": 2.24, "asymmetry": 0.37}, "Ga": {"Vzz_1e21_V_per_m2": -3.03, "asymmetry": 0.5, "isotope": "69Ga", "quadrupole_coupling_size_MHz": 12.5, "highest_NQR_line_MHz": 6.53}, "Br": {"Vzz_1e21_V_per_m2": -6.19, "asymmetry": 0.1, "isotope": "79Br", "quadrupole_coupling_size_MHz": 46.2, "highest_NQR_line_MHz": 23.1}, "Cl1": {"Vzz_1e21_V_per_m2": -0.65, "asymmetry": 0.44, "Vzz_axis": "along c", "isotope": "35Cl", "quadrupole_coupling_size_MHz": 1.29, "highest_NQR_line_MHz": 0.663}, "Cl2": {"Vzz_1e21_V_per_m2": 1.89, "asymmetry": 0.72, "Vzz_axis": "at 17° to its shortest bond (to Pb)", "isotope": "35Cl", "quadrupole_coupling_size_MHz": 3.74, "highest_NQR_line_MHz": 2.02}}}, "ground_state": {"method": "r²SCAN+rVV10", "program": "dft", "energy_above_hull_meV_per_atom": 133, "magnetic_order": "none"}, "notes_on_the_results": {"notes": ["By Löwdin's projections, Cl1's p orbital along the axis of Vzz holds 1.81 electrons, and the two across it 1.79 each on average; Cl2's p orbital along the axis of Vzz holds 1.79 electrons, and the two across it 1.83 each on average. These counts move charge from anions to cations, so they compare only between sites with like neighbours, and to about 0.03 electron. In our tests an imbalance of under 0.2 electron followed the gradient poorly."]}, "run_times": {"this_property": ["r²SCAN+rVV10 single point with electric field gradients (10 atoms, 120 k-points): 12 s on 16 vCPUs (Intel Xeon).", "r²SCAN+rVV10 single point (10 atoms, 120 k-points): 12 s on 16 vCPUs (Intel Xeon).", "Together these used 6.4 vCPU-minutes."]}}